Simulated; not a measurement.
{"formula": "Li2NbS3", "space_group": "P-1", "property": "band gap", "method": {"name": "HSE06, without phonons or spin–orbit coupling, but for the values that name the coupling", "program": "dft", "known_error": "In our tests on 150 semiconductors to which it gave 1 to 4 eV, HSE06 missed the measured gap by 0.3 eV on average, and was up to about 1 eV too narrow in ionic ones."}, "notes": ["HSE06's band edges were sought on its k-mesh, at points where the ground state's bands lie at or near their edges, and where its own levels pointed to a narrower gap. So a place that symmetry doesn't fix is usually taken from those bands, and is only rough.", "Coordinates of k are in the reciprocal axes of the conventional cell."], "values": {"band_gap_eV": 1.07, "gap_type": "indirect", "valence_top_at": "near k = (0.03, −0.11, 0.28)", "conduction_bottom_at": "zone-boundary point k = (0, 0.5, 0)", "least_direct_gap_eV": 1.19, "least_direct_gap_at": "near k = (0.22, −0.3, 0.22)", "band_gap_with_spin_orbit_eV": 1.07}, "structure": {"cell": {"a": 6.174, "b": 6.176, "c": 6.456, "alpha": 81.76, "beta": 70.64, "gamma": 60.64}, "sites": [["Li", "1a", 0, 0, 0], ["Li", "1f", 0.5, 0, 0.5], ["Li", "2i", 0.135, 0.6852, 0.4989], ["Nb", "2i", 0.3594, 0.3606, 0.0013], ["S", "2i", 0.0732, 0.3523, 0.7714], ["S", "2i", 0.2761, 0.9968, 0.2288], ["S", "2i", 0.4254, 0.6594, 0.7408]], "relaxed_in": "r²SCAN", "starting_structure": "a calculated one from the Materials Project"}, "ground_state": {"method": "r²SCAN", "program": "dft", "energy_above_hull_meV_per_atom": 44, "band_gap_eV": 0.47, "magnetic_order": "none"}, "notes_on_the_results": {"notes": ["Spin–orbit coupling doesn't change the gap in r²SCAN on this structure, and so is taken not to change HSE06's."]}, "run_times": {"this_property": ["HSE06 single point with band energies (12 atoms, 100 k-points, bands at 8 k-points): 39 s on 16 vCPUs (Intel Xeon).", "r²SCAN+SOC single point with band energies (12 atoms, 100 k-points, with a search for the band edges over many further k-points): 17 s on 16 vCPUs (Intel Xeon).", "Together these used 15 vCPU-minutes.", "Of these, the runs added for a study of the band edges with spin–orbit coupling (methods run: r²SCAN+SOC) used 4.5 vCPU-minutes.", "A calculation may also rest on runs that weren't added for it."]}}